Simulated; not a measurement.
{"material": "amorphous Si₀.₇Al₀.₃N₁.₂₃ on GaN", "family": "amorphous insulators on GaN and silicon carbide", "design": {"channel": "GaN", "host": "Si", "guest": "Al", "share": 0.3, "nitrogen": 1}, "what": "one periodic stack of amorphous Si₀.₇Al₀.₃N₁.₂₃ and GaN(0001), with two interfaces", "formula": "Al19Ga120H18N205Si45", "method": "Quenched from the melt with the learned potential PET-MAD, and partly relaxed in r²SCAN with the channel's inner planes held. The barriers use this stack's line-up, HSE06 edges for the channel, and dielectric-dependent PBE0 edges for the vibrating glass. The channel is two mirrored halves, whose backs are capped with hydrogen and face each other across a gap.", "check_against_measurements": {"summary": "Barriers for holes were compared with 18 photoemission values from three groups, mostly of simple oxides on GaN. A change of insulator within one group's values was 0.63 eV off, against 1.03 eV for predicting no change, but among the metal oxides alone it was hardly better than predicting no change. Barriers for electrons failed the same check (1.6 eV off, no better than no change), and oxynitrides, the interface's own dipole and the other properties are unchecked.", "properties": {"barrier for holes": {"bar": "missed, with an error in a change of 0.63 eV, where 0.5 was allowed and predicting no change gives 1.03", "least_change_taken_as_resolved": "0.65 eV"}}, "failed": {"barrier for electrons": "an error in a change of 1.63 eV, against a bar of 0.50 and 1.60 for predicting no change"}}, "known_limit": "Against 12 measured cases on GaN and SiC, ten of this method's conduction edges were within about 0.8 eV, as often high as low. MgO's was about 3 eV too low, and that of an oxide of Al and Ti 1.5 eV too high. So a change in the barrier for electrons between insulators was no better than predicting none.", "caveats": ["By our own rule, a cell is partly crystallised if its cations' strongest Bragg peak is over half a perfect crystal's. Glassy ones have 0.15 to 0.4 of it, and some lie between.", "The hybrid's gaps of these glasses can miss those of real films by about 2 eV either way. Silica's is 9.9 eV against a measured 8.9 (Afanas'ev and Stesmans, 2000), and MgO's barriers on GaN are 2.3 eV for holes and 0.1 for electrons, against a measured 1.2 and 2.8 (Supardan and colleagues, 2019)."], "against_photoemission": "This very pair wasn't compared. In the check's Si₃N₄ on GaN, the barrier for holes is 0.53 eV above one group's measured value. This design may miss by another amount.", "quench_ps": 13.8, "partly_crystallised": false, "strongest_bragg_peak_of_the_cations": 0.232, "barriers_ev": {"electrons": 1.4, "holes": 0.117}, "r2scan_gap_at_one_k_point_ev": 1.378, "largest_force_left_ev_angstrom": 0.091, "structure_from_learned_potential": {"lattice_angstrom": [[9.567, 5.524, 0.0], [-9.567, 5.524, 0.0], [0.0, 0.0, 47.613]], "sites_fractional": [["Ga", 0.0009, 0.5025, 0.5904], ["Ga", 0.1701, 0.8449, 0.5883], ["Ga", 0.0047, 0.0158, 0.5906], ["Ga", 0.1728, 0.3435, 0.5898], ["Ga", 0.3354, 0.6819, 0.5893], ["Ga", 0.3403, 0.1814, 0.5901], ["Ga", 0.5081, 0.5144, 0.587], ["Ga", 0.6711, 0.8394, 0.5889], ["Ga", 0.5018, 0.0125, 0.5921], ["Ga", 0.6677, 0.337, 0.5929], ["Ga", 0.8386, 0.67, 0.5873], ["Ga", 0.8288, 0.1647, 0.5894], ["N", 0.1636, 0.6731, 0.5754], ["N", 0.3354, 0.0114, 0.5757], ["N", 0.1725, 0.1775, 0.5763], ["N", 0.3366, 0.5122, 0.5761], ["N", 0.5046, 0.8454, 0.5767], ["N", 0.5077, 0.3448, 0.5757], ["N", 0.6745, 0.6756, 0.5744], ["N", 0.8363, 0.0043, 0.575], ["N", 0.6659, 0.1736, 0.5766], ["N", 0.8334, 0.4976, 0.5758], ["N", 0.0026, 0.8455, 0.5764], ["N", 0.0018, 0.3346, 0.5765], ["Ga", 0.1655, 0.6669, 0.5347], ["Ga", 0.3342, 0.0017, 0.535], ["Ga", 0.1676, 0.1678, 0.5351], ["Ga", 0.3332, 0.5014, 0.5348], ["Ga", 0.5007, 0.8356, 0.5353], ["Ga", 0.5018, 0.3343, 0.535], ["Ga", 0.6678, 0.668, 0.534], ["Ga", 0.834, 0.0005, 0.5346], ["Ga", 0.666, 0.1677, 0.5355], ["Ga", 0.8327, 0.4979, 0.535], ["Ga", 0.0006, 0.8356, 0.535], ["Ga", 0.0002, 0.3332, 0.5353], ["N", 0.0, 0.5, 0.5213], ["N", 0.1667, 0.8333, 0.5213], ["N", 0.0, 0.0, 0.5213], ["N", 0.1667, 0.3333, 0.5213], ["N", 0.3333, 0.6667, 0.5213], ["N", 0.3333, 0.1667, 0.5213], ["N", 0.5, 0.5, 0.5213], ["N", 0.6667, 0.8333, 0.5213], ["N", 0.5, 0.0, 0.5213], ["N", 0.6667, 0.3333, 0.5213], ["N", 0.8333, 0.6667, 0.5213], ["N", 0.8333, 0.1667, 0.5213], ["Ga", 0.0, 0.5, 0.4802], ["Ga", 0.1667, 0.8333, 0.4802], ["Ga", 0.0, 0.0, 0.4802], ["Ga", 0.1667, 0.3333, 0.4802], ["Ga", 0.3333, 0.6667, 0.4802], ["Ga", 0.3333, 0.1667, 0.4802], ["Ga", 0.5, 0.5, 0.4802], ["Ga", 0.6667, 0.8333, 0.4802], ["Ga", 0.5, 0.0, 0.4802], ["Ga", 0.6667, 0.3333, 0.4802], ["Ga", 0.8333, 0.6667, 0.4802], ["Ga", 0.8333, 0.1667, 0.4802], ["N", 0.1667, 0.6667, 0.4667], ["N", 0.3333, 1.0, 0.4667], ["N", 0.1667, 0.1667, 0.4667], ["N", 0.3333, 0.5, 0.4667], ["N", 0.5, 0.8333, 0.4667], ["N", 0.5, 0.3333, 0.4667], ["N", 0.6667, 0.6667, 0.4667], ["N", 0.8333, 1.0, 0.4667], ["N", 0.6667, 0.1667, 0.4667], ["N", 0.8333, 0.5, 0.4667], ["N", 0.0, 0.8333, 0.4667], ["N", 1.0, 0.3333, 0.4667], ["Ga", 0.1667, 0.6667, 0.4256], ["Ga", 0.3333, 1.0, 0.4256], ["Ga", 0.1667, 0.1667, 0.4256], ["Ga", 0.3333, 0.5, 0.4256], ["Ga", 0.5, 0.8333, 0.4256], ["Ga", 0.5, 0.3333, 0.4256], ["Ga", 0.6667, 0.6667, 0.4256], ["Ga", 0.8333, 1.0, 0.4256], ["Ga", 0.6667, 0.1667, 0.4256], ["Ga", 0.8333, 0.5, 0.4256], ["Ga", 0.0, 0.8333, 0.4256], ["Ga", 1.0, 0.3333, 0.4256], ["N", 0.0, 0.5, 0.4122], ["N", 0.1667, 0.8333, 0.4122], ["N", 0.0, 0.0, 0.4122], ["N", 0.1667, 0.3333, 0.4122], ["N", 0.3333, 0.6667, 0.4122], ["N", 0.3333, 0.1667, 0.4122], ["N", 0.5, 0.5, 0.4122], ["N", 0.6667, 0.8333, 0.4122], ["N", 0.5, 0.0, 0.4122], ["N", 0.6667, 0.3333, 0.4122], ["N", 0.8333, 0.6667, 0.4122], ["N", 0.8333, 0.1667, 0.4122], ["Ga", 0.0, 0.5, 0.3711], ["Ga", 0.1667, 0.8333, 0.3711], ["Ga", 0.0, 0.0, 0.3711], ["Ga", 0.1667, 0.3333, 0.3711], ["Ga", 0.3333, 0.6667, 0.3711], ["Ga", 0.3333, 0.1667, 0.3711], ["Ga", 0.5, 0.5, 0.3711], ["Ga", 0.6667, 0.8333, 0.3711], ["Ga", 0.5, 0.0, 0.3711], ["Ga", 0.6667, 0.3333, 0.3711], ["Ga", 0.8333, 0.6667, 0.3711], ["Ga", 0.8333, 0.1667, 0.3711], ["N", 0.1667, 0.6667, 0.3576], ["N", 0.3333, 1.0, 0.3576], ["N", 0.1667, 0.1667, 0.3576], ["N", 0.3333, 0.5, 0.3576], ["N", 0.5, 0.8333, 0.3576], ["N", 0.5, 0.3333, 0.3576], ["N", 0.6667, 0.6667, 0.3576], ["N", 0.8333, 1.0, 0.3576], ["N", 0.6667, 0.1667, 0.3576], ["N", 0.8333, 0.5, 0.3576], ["N", 0.0, 0.8333, 0.3576], ["N", 1.0, 0.3333, 0.3576], ["H", 0.3333, 1.0, 0.3362], ["H", 0.1667, 0.1667, 0.3362], ["H", 0.3333, 0.5, 0.3362], ["H", 0.5, 0.8333, 0.3362], ["H", 0.6667, 0.6667, 0.3362], ["H", 0.6667, 0.1667, 0.3362], ["H", 0.8333, 0.5, 0.3362], ["H", 0.0, 0.8333, 0.3362], ["H", 1.0, 0.3333, 0.3362], ["Ga", 0.9981, 0.5002, 0.0001], ["Ga", 0.1683, 0.8306, 0.9984], ["Ga", 0.0089, 0.003, 0.9992], ["Ga", 0.1737, 0.3396, 0.999], ["Ga", 0.3395, 0.671, 0.999], ["Ga", 0.3379, 0.1719, 0.998], ["Ga", 0.501, 0.5031, 0.0011], ["Ga", 0.6687, 0.8343, 0.0077], ["Ga", 0.5065, 0.0043, 0.0008], ["Ga", 0.665, 0.3316, 0.9989], ["Ga", 0.8297, 0.6621, 0.9988], ["Ga", 0.8449, 0.1698, 0.9992], ["N", 0.1707, 0.6679, 0.0127], ["N", 0.335, 0.0005, 0.0123], ["N", 0.1719, 0.1715, 0.0136], ["N", 0.3353, 0.5046, 0.0139], ["N", 0.5026, 0.8359, 0.0148], ["N", 0.5009, 0.3354, 0.0136], ["N", 0.6704, 0.6685, 0.0145], ["N", 0.8391, 0.0004, 0.0131], ["N", 0.6764, 0.1694, 0.0132], ["N", 0.8289, 0.4978, 0.014], ["N", 0.9999, 0.8308, 0.0122], ["N", 0.0057, 0.3371, 0.0135], ["Ga", 0.1672, 0.667, 0.054], ["Ga", 0.3327, 0.0002, 0.0538], ["Ga", 0.1684, 0.1683, 0.0542], ["Ga", 0.3328, 0.5001, 0.0545], ["Ga", 0.4981, 0.8332, 0.0557], ["Ga", 0.4999, 0.3327, 0.0543], ["Ga", 0.6675, 0.6648, 0.0557], ["Ga", 0.8364, 0.0025, 0.0552], ["Ga", 0.6687, 0.168, 0.0542], ["Ga", 0.8324, 0.4992, 0.0544], ["Ga", 1.0, 0.8327, 0.0537], ["Ga", 0.0015, 0.3344, 0.0543], ["N", 0.0, 0.5, 0.068], ["N", 0.1667, 0.8333, 0.068], ["N", 0.0, 0.0, 0.068], ["N", 0.1667, 0.3333, 0.068], ["N", 0.3333, 0.6667, 0.068], ["N", 0.3333, 0.1667, 0.068], ["N", 0.5, 0.5, 0.068], ["N", 0.6667, 0.8333, 0.068], ["N", 0.5, 0.0, 0.068], ["N", 0.6667, 0.3333, 0.068], ["N", 0.8333, 0.6667, 0.068], ["N", 0.8333, 0.1667, 0.068], ["Ga", 0.0, 0.5, 0.1091], ["Ga", 0.1667, 0.8333, 0.1091], ["Ga", 0.0, 0.0, 0.1091], ["Ga", 0.1667, 0.3333, 0.1091], ["Ga", 0.3333, 0.6667, 0.1091], ["Ga", 0.3333, 0.1667, 0.1091], ["Ga", 0.5, 0.5, 0.1091], ["Ga", 0.6667, 0.8333, 0.1091], ["Ga", 0.5, 0.0, 0.1091], ["Ga", 0.6667, 0.3333, 0.1091], ["Ga", 0.8333, 0.6667, 0.1091], ["Ga", 0.8333, 0.1667, 0.1091], ["N", 0.1667, 0.6667, 0.1225], ["N", 0.3333, 1.0, 0.1225], ["N", 0.1667, 0.1667, 0.1225], ["N", 0.3333, 0.5, 0.1225], ["N", 0.5, 0.8333, 0.1225], ["N", 0.5, 0.3333, 0.1225], ["N", 0.6667, 0.6667, 0.1225], ["N", 0.8333, 1.0, 0.1225], ["N", 0.6667, 0.1667, 0.1225], ["N", 0.8333, 0.5, 0.1225], ["N", 0.0, 0.8333, 0.1225], ["N", 1.0, 0.3333, 0.1225], ["Ga", 0.1667, 0.6667, 0.1636], ["Ga", 0.3333, 1.0, 0.1636], ["Ga", 0.1667, 0.1667, 0.1636], ["Ga", 0.3333, 0.5, 0.1636], ["Ga", 0.5, 0.8333, 0.1636], ["Ga", 0.5, 0.3333, 0.1636], ["Ga", 0.6667, 0.6667, 0.1636], ["Ga", 0.8333, 1.0, 0.1636], ["Ga", 0.6667, 0.1667, 0.1636], ["Ga", 0.8333, 0.5, 0.1636], ["Ga", 0.0, 0.8333, 0.1636], ["Ga", 1.0, 0.3333, 0.1636], ["N", 0.0, 0.5, 0.1771], ["N", 0.1667, 0.8333, 0.1771], ["N", 0.0, 0.0, 0.1771], ["N", 0.1667, 0.3333, 0.1771], ["N", 0.3333, 0.6667, 0.1771], ["N", 0.3333, 0.1667, 0.1771], ["N", 0.5, 0.5, 0.1771], ["N", 0.6667, 0.8333, 0.1771], ["N", 0.5, 0.0, 0.1771], ["N", 0.6667, 0.3333, 0.1771], ["N", 0.8333, 0.6667, 0.1771], ["N", 0.8333, 0.1667, 0.1771], ["Ga", 0.0, 0.5, 0.2182], ["Ga", 0.1667, 0.8333, 0.2182], ["Ga", 0.0, 0.0, 0.2182], ["Ga", 0.1667, 0.3333, 0.2182], ["Ga", 0.3333, 0.6667, 0.2182], ["Ga", 0.3333, 0.1667, 0.2182], ["Ga", 0.5, 0.5, 0.2182], ["Ga", 0.6667, 0.8333, 0.2182], ["Ga", 0.5, 0.0, 0.2182], ["Ga", 0.6667, 0.3333, 0.2182], ["Ga", 0.8333, 0.6667, 0.2182], ["Ga", 0.8333, 0.1667, 0.2182], ["N", 0.1667, 0.6667, 0.2316], ["N", 0.3333, 1.0, 0.2316], ["N", 0.1667, 0.1667, 0.2316], ["N", 0.3333, 0.5, 0.2316], ["N", 0.5, 0.8333, 0.2316], ["N", 0.5, 0.3333, 0.2316], ["N", 0.6667, 0.6667, 0.2316], ["N", 0.8333, 1.0, 0.2316], ["N", 0.6667, 0.1667, 0.2316], ["N", 0.8333, 0.5, 0.2316], ["N", 0.0, 0.8333, 0.2316], ["N", 1.0, 0.3333, 0.2316], ["H", 0.3333, 1.0, 0.2531], ["H", 0.1667, 0.1667, 0.2531], ["H", 0.3333, 0.5, 0.2531], ["H", 0.5, 0.8333, 0.2531], ["H", 0.6667, 0.6667, 0.2531], ["H", 0.6667, 0.1667, 0.2531], ["H", 0.8333, 0.5, 0.2531], ["H", 0.0, 0.8333, 0.2531], ["H", 1.0, 0.3333, 0.2531], ["N", 0.2143, 0.3761, 0.6335], ["Si", 0.3287, 0.8562, 0.643], ["Al", 0.2012, 0.4692, 0.8884], ["N", 0.5616, 0.3986, 0.7747], ["Al", 0.0326, 0.7558, 0.7096], ["Si", 0.1829, 0.5329, 0.6417], ["N", 0.9712, 0.1244, 0.9125], ["N", 0.8929, 0.8135, 0.7224], ["Si", 0.3874, 0.6952, 0.8162], ["N", 0.2048, 0.5563, 0.6762], ["N", 0.0238, 0.6649, 0.9126], ["N", 0.3422, 0.0236, 0.8059], ["N", 0.4312, 0.7953, 0.7844], ["N", 0.7612, 0.2048, 0.923], ["Si", 0.4791, 0.2582, 0.9381], ["Si", 0.3576, 0.707, 0.6885], ["Si", 0.4318, 0.9942, 0.8941], ["N", 0.5751, 0.572, 0.7287], ["Si", 0.6206, 0.0906, 0.7394], ["Si", 0.9622, 0.64, 0.9472], ["N", 0.5256, 0.5349, 0.6279], ["N", 0.5851, 0.2893, 0.8297], ["Si", 0.8634, 0.7054, 0.8088], ["N", 0.3627, 0.8479, 0.916], ["N", 0.4985, 0.6902, 0.6778], ["N", 0.8046, 0.6595, 0.7749], ["Si", 0.0448, 0.9747, 0.7263], ["Si", 0.3389, 0.2428, 0.6927], ["Al", 0.2892, 0.4276, 0.8009], ["N", 0.2381, 0.5412, 0.8165], ["Al", 0.1208, 0.9957, 0.6537], ["N", 0.1316, 0.8229, 0.9571], ["N", 0.5062, 0.531, 0.9624], ["N", 0.6605, 0.9143, 0.9266], ["N", 0.8331, 0.5306, 0.8143], ["Si", 0.6117, 0.8406, 0.7927], ["Si", 0.6476, 0.5642, 0.9418], ["Si", 0.7937, 0.2516, 0.7834], ["Si", 0.4798, 0.1767, 0.6463], ["Si", 0.8161, 0.085, 0.9285], ["N", 0.8284, 0.9653, 0.6774], ["N", 0.3196, 0.4549, 0.7639], ["Al", 0.4368, 0.1104, 0.8421], ["N", 0.7648, 0.1089, 0.7258], ["Si", 0.505, 0.513, 0.8985], ["Si", 0.0009, 0.7273, 0.6423], ["N", 0.6138, 0.2812, 0.9608], ["Si", 0.9435, 0.9313, 0.8394], ["N", 0.8059, 0.1344, 0.6284], ["N", 0.8311, 0.4009, 0.7638], ["N", 0.1712, 0.9385, 0.7206], ["N", 0.8258, 0.2808, 0.8204], ["N", 0.574, 0.0577, 0.8695], ["Al", 0.7388, 0.7294, 0.7475], ["N", 0.6507, 0.3265, 0.637], ["Si", 0.138, 0.5353, 0.7086], ["Si", 0.5789, 0.9224, 0.8506], ["N", 0.1969, 0.9723, 0.9133], ["N", 0.3106, 0.6971, 0.6287], ["N", 0.689, 0.6369, 0.672], ["N", 0.1932, 0.3573, 0.9575], ["N", 0.1993, 0.3221, 0.8687], ["N", 0.4192, 0.1472, 0.6821], ["Si", 0.451, 0.4297, 0.7477], ["Si", 0.7695, 0.3841, 0.8367], ["N", 0.3408, 0.8485, 0.6788], ["Si", 0.7528, 0.4885, 0.7786], ["Si", 0.2104, 0.0235, 0.8785], ["Al", 0.6921, 0.2387, 0.8898], ["N", 0.0126, 0.5847, 0.7165], ["N", 0.851, 0.6416, 0.6262], ["N", 0.33, 0.1536, 0.9572], ["N", 0.0499, 0.0373, 0.96], ["N", 0.1167, 0.5942, 0.7711], ["Si", 0.8373, 0.1244, 0.8185], ["Si", 0.822, 0.9989, 0.6425], ["N", 0.174, 0.1548, 0.6763], ["N", 0.8939, 0.1705, 0.7841], ["N", 0.0541, 0.9852, 0.8671], ["N", 0.6327, 0.8158, 0.8688], ["Si", 0.3805, 0.3838, 0.6416], ["N", 0.1519, 0.7461, 0.8248], ["Si", 0.4954, 0.3259, 0.8061], ["Si", 0.1757, 0.8951, 0.8112], ["Si", 0.0587, 0.1865, 0.9463], ["N", 0.6585, 0.6615, 0.9116], ["Si", 0.1757, 0.0085, 0.9471], ["N", 0.9722, 0.5051, 0.9615], ["N", 0.0147, 0.4797, 0.6306], ["Si", 0.245, 0.7621, 0.8548], ["N", 0.7221, 0.8684, 0.7663], ["Si", 0.9981, 0.523, 0.8892], ["N", 0.0038, 0.8101, 0.6724], ["Si", 0.3446, 0.3301, 0.8551], ["N", 0.3055, 0.658, 0.7221], ["N", 0.1531, 0.6051, 0.8705], ["N", 0.5492, 0.4113, 0.9195], ["N", 0.4484, 0.9932, 0.7366], ["N", 0.5053, 0.5091, 0.8624], ["Al", 0.8458, 0.0517, 0.7544], ["N", 0.4554, 0.0193, 0.6312], ["N", 0.6269, 0.1307, 0.7743], ["Si", 0.6166, 0.6767, 0.8456], ["N", 0.6935, 0.8392, 0.6286], ["N", 0.0074, 0.0517, 0.6321], ["Si", 0.1852, 0.8118, 0.9217], ["Si", 0.5953, 0.6965, 0.6484], ["Al", 0.8854, 0.3027, 0.6458], ["N", 0.0652, 0.3928, 0.7309], ["N", 0.3487, 0.181, 0.866], ["N", 0.4257, 0.4062, 0.677], ["Al", 0.0946, 0.5761, 0.8081], ["N", 0.9832, 0.2603, 0.6724], ["Si", 0.0916, 0.2187, 0.6547], ["N", 0.5396, 0.6845, 0.8145], ["N", 0.809, 0.635, 0.9578], ["N", 0.9236, 0.0789, 0.8415], ["Al", 0.0378, 0.1498, 0.8743], ["N", 0.5349, 0.9931, 0.9619], ["N", 0.016, 0.8806, 0.8102], ["Al", 0.8383, 0.8089, 0.6846], ["N", 0.9047, 0.1794, 0.9601], ["N", 0.7941, 0.7555, 0.8364], ["Si", 0.5374, 0.5678, 0.6933], ["N", 0.0349, 0.4136, 0.9072], ["N", 0.1654, 0.8522, 0.6304], ["Al", 0.3504, 0.9833, 0.7049], ["Al", 0.4417, 0.9817, 0.7769], ["N", 0.2948, 0.9309, 0.8683], ["N", 0.4078, 0.7971, 0.8447], ["N", 0.3296, 0.2899, 0.7274], ["Al", 0.9461, 0.3578, 0.9401], ["N", 0.6664, 0.9729, 0.819], ["N", 0.3754, 0.6826, 0.959], ["Si", 0.6119, 0.1468, 0.9437], ["Si", 0.4712, 0.8425, 0.9426], ["Al", 0.8917, 0.1235, 0.6994], ["N", 0.017, 0.108, 0.7337], ["Si", 0.3528, 0.5171, 0.9471], ["Al", 0.6867, 0.5114, 0.6435], ["N", 0.5105, 0.1488, 0.9139], ["N", 0.8203, 0.4098, 0.8721], ["Si", 0.995, 0.4899, 0.7474], ["N", 0.355, 0.3286, 0.8183], ["Si", 0.6603, 0.8048, 0.9025], ["Al", 0.1684, 0.3039, 0.7384], ["N", 0.3639, 0.5231, 0.911], ["N", 0.3633, 0.2253, 0.6298], ["Al", 0.298, 0.634, 0.7594]]}, "structure_after_r2scan": {"lattice_angstrom": [[9.567, 5.524, 0.0], [-9.567, 5.524, 0.0], [0.0, 0.0, 47.613]], "sites_fractional": [["Ga", 0.9981, 0.4974, 0.5903], ["Ga", 0.1671, 0.8397, 0.5886], ["Ga", 0.0022, 0.01, 0.5904], ["Ga", 0.1707, 0.338, 0.5897], ["Ga", 0.3325, 0.6758, 0.5892], ["Ga", 0.3386, 0.176, 0.59], ["Ga", 0.5055, 0.5089, 0.5872], ["Ga", 0.6682, 0.8337, 0.5889], ["Ga", 0.4986, 0.0064, 0.592], ["Ga", 0.6656, 0.3316, 0.5925], ["Ga", 0.8359, 0.6652, 0.5874], ["Ga", 0.8256, 0.158, 0.5895], ["N", 0.1614, 0.6687, 0.5755], ["N", 0.3328, 0.0062, 0.5758], ["N", 0.1705, 0.1728, 0.5763], ["N", 0.3344, 0.5071, 0.5761], ["N", 0.5019, 0.8404, 0.5767], ["N", 0.5059, 0.3404, 0.5757], ["N", 0.6716, 0.6706, 0.5744], ["N", 0.8341, 0.9989, 0.575], ["N", 0.6634, 0.1683, 0.5766], ["N", 0.8317, 0.4931, 0.5756], ["N", 0.0004, 0.8405, 0.5764], ["N", 0.9996, 0.3301, 0.5768], ["Ga", 0.1652, 0.6665, 0.5348], ["Ga", 0.3337, 0.0011, 0.5351], ["Ga", 0.1674, 0.1673, 0.5351], ["Ga", 0.333, 0.5009, 0.5348], ["Ga", 0.5004, 0.8351, 0.5354], ["Ga", 0.5018, 0.3339, 0.535], ["Ga", 0.6675, 0.6675, 0.5341], ["Ga", 0.8337, 0.9999, 0.5346], ["Ga", 0.6656, 0.1671, 0.5355], ["Ga", 0.8325, 0.4974, 0.535], ["Ga", 0.0003, 0.8349, 0.535], ["Ga", 0.9999, 0.3328, 0.5354], ["N", 0.0, 0.5, 0.5213], ["N", 0.1667, 0.8333, 0.5213], ["N", 0.0, 0.0, 0.5213], ["N", 0.1667, 0.3333, 0.5213], ["N", 0.3333, 0.6667, 0.5213], ["N", 0.3333, 0.1667, 0.5213], ["N", 0.5, 0.5, 0.5213], ["N", 0.6667, 0.8333, 0.5213], ["N", 0.5, 0.0, 0.5213], ["N", 0.6667, 0.3333, 0.5213], ["N", 0.8333, 0.6667, 0.5213], ["N", 0.8333, 0.1667, 0.5213], ["Ga", 0.0, 0.5, 0.4802], ["Ga", 0.1667, 0.8333, 0.4802], ["Ga", 0.0, 0.0, 0.4802], ["Ga", 0.1667, 0.3333, 0.4802], ["Ga", 0.3333, 0.6667, 0.4802], ["Ga", 0.3333, 0.1667, 0.4802], ["Ga", 0.5, 0.5, 0.4802], ["Ga", 0.6667, 0.8333, 0.4802], ["Ga", 0.5, 0.0, 0.4802], ["Ga", 0.6667, 0.3333, 0.4802], ["Ga", 0.8333, 0.6667, 0.4802], ["Ga", 0.8333, 0.1667, 0.4802], ["N", 0.1667, 0.6667, 0.4667], ["N", 0.3333, 1.0, 0.4667], ["N", 0.1667, 0.1667, 0.4667], ["N", 0.3333, 0.5, 0.4667], ["N", 0.5, 0.8333, 0.4667], ["N", 0.5, 0.3333, 0.4667], ["N", 0.6667, 0.6667, 0.4667], ["N", 0.8333, 1.0, 0.4667], ["N", 0.6667, 0.1667, 0.4667], ["N", 0.8333, 0.5, 0.4667], ["N", 0.0, 0.8333, 0.4667], ["N", 1.0, 0.3333, 0.4667], ["Ga", 0.1667, 0.6667, 0.4256], ["Ga", 0.3333, 1.0, 0.4256], ["Ga", 0.1667, 0.1667, 0.4256], ["Ga", 0.3333, 0.5, 0.4256], ["Ga", 0.5, 0.8333, 0.4256], ["Ga", 0.5, 0.3333, 0.4256], ["Ga", 0.6667, 0.6667, 0.4256], ["Ga", 0.8333, 1.0, 0.4256], ["Ga", 0.6667, 0.1667, 0.4256], ["Ga", 0.8333, 0.5, 0.4256], ["Ga", 0.0, 0.8333, 0.4256], ["Ga", 1.0, 0.3333, 0.4256], ["N", 0.0, 0.5, 0.4122], ["N", 0.1667, 0.8333, 0.4122], ["N", 0.0, 0.0, 0.4122], ["N", 0.1667, 0.3333, 0.4122], ["N", 0.3333, 0.6667, 0.4122], ["N", 0.3333, 0.1667, 0.4122], ["N", 0.5, 0.5, 0.4122], ["N", 0.6667, 0.8333, 0.4122], ["N", 0.5, 0.0, 0.4122], ["N", 0.6667, 0.3333, 0.4122], ["N", 0.8333, 0.6667, 0.4122], ["N", 0.8333, 0.1667, 0.4122], ["Ga", 0.0, 0.5, 0.3711], ["Ga", 0.1667, 0.8333, 0.3711], ["Ga", 0.0, 0.0, 0.3711], ["Ga", 0.1667, 0.3333, 0.3711], ["Ga", 0.3333, 0.6667, 0.3711], ["Ga", 0.3333, 0.1667, 0.3711], ["Ga", 0.5, 0.5, 0.3711], ["Ga", 0.6667, 0.8333, 0.3711], ["Ga", 0.5, 0.0, 0.3711], ["Ga", 0.6667, 0.3333, 0.3711], ["Ga", 0.8333, 0.6667, 0.3711], ["Ga", 0.8333, 0.1667, 0.3711], ["N", 0.1667, 0.6667, 0.3576], ["N", 0.3333, 1.0, 0.3576], ["N", 0.1667, 0.1667, 0.3576], ["N", 0.3333, 0.5, 0.3576], ["N", 0.5, 0.8333, 0.3576], ["N", 0.5, 0.3333, 0.3576], ["N", 0.6667, 0.6667, 0.3576], ["N", 0.8333, 1.0, 0.3576], ["N", 0.6667, 0.1667, 0.3576], ["N", 0.8333, 0.5, 0.3576], ["N", 0.0, 0.8333, 0.3576], ["N", 1.0, 0.3333, 0.3576], ["H", 0.3333, 1.0, 0.3362], ["H", 0.1667, 0.1667, 0.3362], ["H", 0.3333, 0.5, 0.3362], ["H", 0.5, 0.8333, 0.3362], ["H", 0.6667, 0.6667, 0.3362], ["H", 0.6667, 0.1667, 0.3362], ["H", 0.8333, 0.5, 0.3362], ["H", 0.0, 0.8333, 0.3362], ["H", 1.0, 0.3333, 0.3362], ["Ga", 0.9936, 0.4947, 0.9999], ["Ga", 0.164, 0.8253, 0.9985], ["Ga", 0.0055, 0.9981, 0.9994], ["Ga", 0.1703, 0.3345, 0.9989], ["Ga", 0.3356, 0.6658, 0.999], ["Ga", 0.3335, 0.1669, 0.9976], ["Ga", 0.4975, 0.4993, 0.0009], ["Ga", 0.6657, 0.831, 0.0073], ["Ga", 0.5028, 0.9991, 0.0005], ["Ga", 0.6609, 0.3263, 0.9985], ["Ga", 0.8255, 0.6574, 0.9987], ["Ga", 0.8417, 0.1655, 0.9994], ["N", 0.1667, 0.6631, 0.0126], ["N", 0.3316, 0.9963, 0.012], ["N", 0.169, 0.1673, 0.0136], ["N", 0.3319, 0.5001, 0.014], ["N", 0.4989, 0.8312, 0.0147], ["N", 0.4974, 0.3309, 0.0133], ["N", 0.6673, 0.665, 0.0143], ["N", 0.8367, 0.9967, 0.0132], ["N", 0.6729, 0.1649, 0.013], ["N", 0.8254, 0.4937, 0.0139], ["N", 0.9966, 0.8261, 0.0122], ["N", 0.003, 0.333, 0.0135], ["Ga", 0.1665, 0.6663, 0.0539], ["Ga", 0.3323, 0.9998, 0.0537], ["Ga", 0.1682, 0.1679, 0.0541], ["Ga", 0.3323, 0.4996, 0.0545], ["Ga", 0.4978, 0.8329, 0.0556], ["Ga", 0.4994, 0.3321, 0.0541], ["Ga", 0.6673, 0.6646, 0.0555], ["Ga", 0.8359, 0.0018, 0.0551], ["Ga", 0.6682, 0.1675, 0.0541], ["Ga", 0.8317, 0.4987, 0.0543], ["Ga", 0.9994, 0.832, 0.0537], ["Ga", 0.0012, 0.334, 0.0542], ["N", 0.0, 0.5, 0.068], ["N", 0.1667, 0.8333, 0.068], ["N", 0.0, 0.0, 0.068], ["N", 0.1667, 0.3333, 0.068], ["N", 0.3333, 0.6667, 0.068], ["N", 0.3333, 0.1667, 0.068], ["N", 0.5, 0.5, 0.068], ["N", 0.6667, 0.8333, 0.068], ["N", 0.5, 0.0, 0.068], ["N", 0.6667, 0.3333, 0.068], ["N", 0.8333, 0.6667, 0.068], ["N", 0.8333, 0.1667, 0.068], ["Ga", 0.0, 0.5, 0.1091], ["Ga", 0.1667, 0.8333, 0.1091], ["Ga", 0.0, 0.0, 0.1091], ["Ga", 0.1667, 0.3333, 0.1091], ["Ga", 0.3333, 0.6667, 0.1091], ["Ga", 0.3333, 0.1667, 0.1091], ["Ga", 0.5, 0.5, 0.1091], ["Ga", 0.6667, 0.8333, 0.1091], ["Ga", 0.5, 0.0, 0.1091], ["Ga", 0.6667, 0.3333, 0.1091], ["Ga", 0.8333, 0.6667, 0.1091], ["Ga", 0.8333, 0.1667, 0.1091], ["N", 0.1667, 0.6667, 0.1225], ["N", 0.3333, 1.0, 0.1225], ["N", 0.1667, 0.1667, 0.1225], ["N", 0.3333, 0.5, 0.1225], ["N", 0.5, 0.8333, 0.1225], ["N", 0.5, 0.3333, 0.1225], ["N", 0.6667, 0.6667, 0.1225], ["N", 0.8333, 1.0, 0.1225], ["N", 0.6667, 0.1667, 0.1225], ["N", 0.8333, 0.5, 0.1225], ["N", 0.0, 0.8333, 0.1225], ["N", 1.0, 0.3333, 0.1225], ["Ga", 0.1667, 0.6667, 0.1636], ["Ga", 0.3333, 1.0, 0.1636], ["Ga", 0.1667, 0.1667, 0.1636], ["Ga", 0.3333, 0.5, 0.1636], ["Ga", 0.5, 0.8333, 0.1636], ["Ga", 0.5, 0.3333, 0.1636], ["Ga", 0.6667, 0.6667, 0.1636], ["Ga", 0.8333, 1.0, 0.1636], ["Ga", 0.6667, 0.1667, 0.1636], ["Ga", 0.8333, 0.5, 0.1636], ["Ga", 0.0, 0.8333, 0.1636], ["Ga", 1.0, 0.3333, 0.1636], ["N", 0.0, 0.5, 0.1771], ["N", 0.1667, 0.8333, 0.1771], ["N", 0.0, 0.0, 0.1771], ["N", 0.1667, 0.3333, 0.1771], ["N", 0.3333, 0.6667, 0.1771], ["N", 0.3333, 0.1667, 0.1771], ["N", 0.5, 0.5, 0.1771], ["N", 0.6667, 0.8333, 0.1771], ["N", 0.5, 0.0, 0.1771], ["N", 0.6667, 0.3333, 0.1771], ["N", 0.8333, 0.6667, 0.1771], ["N", 0.8333, 0.1667, 0.1771], ["Ga", 0.0, 0.5, 0.2182], ["Ga", 0.1667, 0.8333, 0.2182], ["Ga", 0.0, 0.0, 0.2182], ["Ga", 0.1667, 0.3333, 0.2182], ["Ga", 0.3333, 0.6667, 0.2182], ["Ga", 0.3333, 0.1667, 0.2182], ["Ga", 0.5, 0.5, 0.2182], ["Ga", 0.6667, 0.8333, 0.2182], ["Ga", 0.5, 0.0, 0.2182], ["Ga", 0.6667, 0.3333, 0.2182], ["Ga", 0.8333, 0.6667, 0.2182], ["Ga", 0.8333, 0.1667, 0.2182], ["N", 0.1667, 0.6667, 0.2316], ["N", 0.3333, 1.0, 0.2316], ["N", 0.1667, 0.1667, 0.2316], ["N", 0.3333, 0.5, 0.2316], ["N", 0.5, 0.8333, 0.2316], ["N", 0.5, 0.3333, 0.2316], ["N", 0.6667, 0.6667, 0.2316], ["N", 0.8333, 1.0, 0.2316], ["N", 0.6667, 0.1667, 0.2316], ["N", 0.8333, 0.5, 0.2316], ["N", 0.0, 0.8333, 0.2316], ["N", 1.0, 0.3333, 0.2316], ["H", 0.3333, 1.0, 0.2531], ["H", 0.1667, 0.1667, 0.2531], ["H", 0.3333, 0.5, 0.2531], ["H", 0.5, 0.8333, 0.2531], ["H", 0.6667, 0.6667, 0.2531], ["H", 0.6667, 0.1667, 0.2531], ["H", 0.8333, 0.5, 0.2531], ["H", 0.0, 0.8333, 0.2531], ["H", 1.0, 0.3333, 0.2531], ["N", 0.2082, 0.3652, 0.6332], ["Si", 0.3229, 0.8454, 0.643], ["Al", 0.1915, 0.4544, 0.8884], ["N", 0.5524, 0.3836, 0.7748], ["Al", 0.0239, 0.7396, 0.7099], ["Si", 0.1788, 0.5234, 0.642], ["N", 0.9642, 0.113, 0.9129], ["N", 0.8858, 0.7982, 0.7225], ["Si", 0.3802, 0.6793, 0.8165], ["N", 0.1999, 0.5448, 0.6763], ["N", 0.0168, 0.653, 0.9126], ["N", 0.3312, 0.0034, 0.8059], ["N", 0.423, 0.7789, 0.7844], ["N", 0.7538, 0.1917, 0.9227], ["Si", 0.4715, 0.2462, 0.9378], ["Si", 0.3524, 0.6955, 0.6888], ["Si", 0.4233, 0.9815, 0.8938], ["N", 0.5673, 0.5565, 0.7288], ["Si", 0.6107, 0.0688, 0.7395], ["Si", 0.9547, 0.6296, 0.947], ["N", 0.5212, 0.526, 0.628], ["N", 0.5742, 0.269, 0.8295], ["Si", 0.8519, 0.6875, 0.809], ["N", 0.3548, 0.837, 0.9161], ["N", 0.4931, 0.6787, 0.6781], ["N", 0.7982, 0.644, 0.7746], ["Si", 0.0372, 0.9593, 0.7267], ["Si", 0.3315, 0.2288, 0.6926], ["Al", 0.2836, 0.413, 0.8009], ["N", 0.2324, 0.5242, 0.8174], ["Al", 0.106, 0.9742, 0.6545], ["N", 0.123, 0.8117, 0.9571], ["N", 0.5001, 0.5254, 0.9623], ["N", 0.6544, 0.9029, 0.9264], ["N", 0.8145, 0.511, 0.8143], ["Si", 0.6037, 0.8251, 0.7928], ["Si", 0.6392, 0.5538, 0.9416], ["Si", 0.7846, 0.2344, 0.7835], ["Si", 0.4758, 0.1666, 0.6464], ["Si", 0.8088, 0.0726, 0.9288], ["N", 0.8263, 0.9513, 0.6773], ["N", 0.3118, 0.4406, 0.7638], ["Al", 0.4239, 0.0917, 0.8416], ["N", 0.7557, 0.0903, 0.7256], ["Si", 0.4954, 0.5012, 0.8985], ["Si", 0.996, 0.7051, 0.6424], ["N", 0.6069, 0.2701, 0.9605], ["Si", 0.9334, 0.9142, 0.8397], ["N", 0.8007, 0.1239, 0.6284], ["N", 0.8222, 0.3838, 0.7638], ["N", 0.1631, 0.9243, 0.7197], ["N", 0.816, 0.2637, 0.8205], ["N", 0.5659, 0.0419, 0.8698], ["Al", 0.7308, 0.7136, 0.7476], ["N", 0.6505, 0.3163, 0.6371], ["Si", 0.1323, 0.5214, 0.7087], ["Si", 0.5699, 0.9067, 0.8506], ["N", 0.1886, 0.9598, 0.9133], ["N", 0.3066, 0.6868, 0.6287], ["N", 0.6816, 0.6232, 0.6721], ["N", 0.1877, 0.3476, 0.9576], ["N", 0.1902, 0.3065, 0.8691], ["N", 0.4139, 0.1354, 0.6819], ["Si", 0.4431, 0.414, 0.7478], ["Si", 0.7581, 0.366, 0.8366], ["N", 0.335, 0.8361, 0.6786], ["Si", 0.7439, 0.4722, 0.7787], ["Si", 0.2016, 0.0093, 0.8785], ["Al", 0.6827, 0.223, 0.8896], ["N", 0.0059, 0.5694, 0.7168], ["N", 0.8452, 0.6325, 0.626], ["N", 0.3221, 0.1427, 0.9569], ["N", 0.0435, 0.0277, 0.9602], ["N", 0.1097, 0.5754, 0.7712], ["Si", 0.8284, 0.1083, 0.8187], ["Si", 0.8182, 0.9879, 0.6425], ["N", 0.1684, 0.1402, 0.6755], ["N", 0.8858, 0.1543, 0.7843], ["N", 0.0445, 0.9685, 0.8673], ["N", 0.6229, 0.8005, 0.8689], ["Si", 0.3761, 0.3745, 0.6417], ["N", 0.1407, 0.7274, 0.8249], ["Si", 0.4876, 0.3111, 0.8062], ["Si", 0.1643, 0.8766, 0.8115], ["Si", 0.0519, 0.1773, 0.9466], ["N", 0.6502, 0.6487, 0.9113], ["Si", 0.1675, 0.9965, 0.9471], ["N", 0.9633, 0.4934, 0.9612], ["N", 0.0093, 0.4771, 0.6314], ["Si", 0.2358, 0.7457, 0.8548], ["N", 0.7139, 0.8527, 0.7663], ["Si", 0.9891, 0.5087, 0.8891], ["N", 0.9939, 0.7872, 0.6725], ["Si", 0.3353, 0.3147, 0.8552], ["N", 0.2995, 0.6433, 0.7221], ["N", 0.1446, 0.5895, 0.8707], ["N", 0.5387, 0.4, 0.9199], ["N", 0.4387, 0.9758, 0.7365], ["N", 0.4948, 0.4937, 0.8625], ["Al", 0.8377, 0.0355, 0.7545], ["N", 0.4501, 0.0093, 0.631], ["N", 0.6186, 0.1116, 0.7741], ["Si", 0.6075, 0.6608, 0.8458], ["N", 0.6884, 0.8288, 0.6287], ["N", 0.0018, 0.0403, 0.6319], ["Si", 0.1776, 0.7996, 0.9217], ["Si", 0.5906, 0.6863, 0.6487], ["Al", 0.8771, 0.2923, 0.6462], ["N", 0.0575, 0.3766, 0.7303], ["N", 0.3392, 0.1653, 0.8658], ["N", 0.4172, 0.3939, 0.6771], ["Al", 0.0922, 0.5603, 0.808], ["N", 0.9766, 0.2462, 0.672], ["Si", 0.0857, 0.2054, 0.6544], ["N", 0.5318, 0.6688, 0.8145], ["N", 0.8014, 0.6251, 0.9576], ["N", 0.9143, 0.0625, 0.8418], ["Al", 0.0291, 0.1342, 0.8744], ["N", 0.5299, 0.9825, 0.9617], ["N", 0.0052, 0.8633, 0.8105], ["Al", 0.8318, 0.7927, 0.6848], ["N", 0.8978, 0.1702, 0.9602], ["N", 0.7846, 0.7388, 0.8368], ["Si", 0.5299, 0.5546, 0.6935], ["N", 0.0257, 0.3999, 0.9073], ["N", 0.1585, 0.8394, 0.6306], ["Al", 0.3437, 0.9699, 0.7047], ["Al", 0.4324, 0.9642, 0.7771], ["N", 0.2857, 0.916, 0.8681], ["N", 0.399, 0.7827, 0.8446], ["N", 0.3216, 0.2746, 0.7273], ["Al", 0.9348, 0.3451, 0.9398], ["N", 0.6581, 0.9568, 0.8191], ["N", 0.3672, 0.6728, 0.959], ["Si", 0.6053, 0.1358, 0.9434], ["Si", 0.4634, 0.8314, 0.9424], ["Al", 0.8864, 0.1096, 0.6994], ["N", 0.0091, 0.0928, 0.7336], ["Si", 0.3448, 0.5077, 0.9468], ["Al", 0.6828, 0.5009, 0.6434], ["N", 0.5031, 0.1367, 0.9138], ["N", 0.8103, 0.3935, 0.8721], ["Si", 0.9869, 0.4721, 0.7475], ["N", 0.3463, 0.312, 0.8184], ["Si", 0.6566, 0.7942, 0.9024], ["Al", 0.1607, 0.2887, 0.7386], ["N", 0.3553, 0.5132, 0.9109], ["N", 0.3657, 0.2212, 0.6295], ["Al", 0.292, 0.619, 0.7594]]}, "definitions": "The barrier for holes is the channel's valence edge less the insulator's, and that for electrons is the insulator's conduction edge less the channel's. By our own rule, the glass's valence edge passes over one filled level for every 20 anions, which in oxides usually puts it 0.2 to 0.7 eV under the highest, and with nitrogen can put it further. Its conduction edge passes over up to as many empty levels that are spread over fewer than ten atoms.", "run_times": ["r²SCAN and HSE06 on the channel's crystal (4 atoms): 11 s on 16 vCPUs (Intel Xeon).", "melt, quench and vibrations of the glass with PET-MAD, 6 runs (134 atoms): 1,958 to 2,978 s each on 4 vCPUs (AMD EPYC, Intel Xeon).", "r²SCAN relaxation of the glass in the DFT code, 6 runs (134 atoms): 81 to 222 s each on 16 vCPUs (AMD EPYC, Intel Xeon).", "levels of the glass in the DFT code, once with HSE06 and twice with dielectric-dependent PBE0, 6 runs (134 atoms): 205 to 304 s each on 16 vCPUs (AMD EPYC).", "melt and quench of the insulator on the channel with PET-MAD, 10 runs (317 atoms): 1,089 to 10,343 s each on 16 vCPUs (AMD EPYC, Intel Xeon).", "r²SCAN relaxation of the stack in the DFT code, 10 runs (407 atoms): 292 to 1,102 s each on 16 vCPUs (AMD EPYC, Intel Xeon)."]}